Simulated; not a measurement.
{"formula": "Ho6FeSb2", "space_group": "P-62m", "property": "magnetic moments under pressure", "method": {"name": "r²SCAN+rVV10, from cells of slightly less and more volume with the shape and atoms relaxed, at 0 K", "program": "our DFT code", "known_error": "In our tests of r²SCAN on three strongly magnetic metals, the net moment's fall with pressure was within 12% of the measured one in two of them, but three times too small in YFe₂, and in 29 crystals whose d ln m/d ln V was 1 or more, another meta-GGA found no magnetic order in half, and typically differed by a factor of two in the rest; none of those tests used our PAW files with 4f in the core."}, "notes": ["Those differ slightly, which adds to the error of any difference between the runs, and can by itself fail a check.", "The values leave out spin–orbit coupling.", "The remaining notes are on the crystal's structure and ground state.", "Ho is calculated as trivalent, with its 4f electrons held in the core, so their moment and levels are left out. Its PAW file is pslibrary's, regenerated with an added f projector that was set by agreement with VASP.", "r²SCAN puts the magnetic metals Cr, Fe and Co too low in energy beside many of their compounds, so one that has been made can seem unstable, most of all where that element is among its competing phases.", "The ground state's values with spin–orbit coupling are our DFT code's without it, plus the changes that VASP finds in r²SCAN, since our DFT code can't add it with our PAW files that hold 4f electrons in the core.", "r²SCAN+rVV10 can give a metal moments that are too large, or that the real one lacks, and can choose the wrong order."], "caution": "The crystal's structure or ground state is in some doubt; see the notes after the results.", "structure": {"cell": {"a": 8.124, "c": 4.114}, "sites": [["Ho", "3f", 0.4011, 0, 0], ["Ho", "3g", 0.7627, 0, 0.5], ["Fe", "1a", 0, 0, 0], ["Sb", "2d", "1/3", "2/3", 0.5]], "relaxed_in": "r²SCAN+rVV10", "starting_structure": "a measured one from the Crystallography Open Database"}, "values": {"log_moment_slope_with_log_volume": null, "hydrostatic_bulk_modulus_GPa": 65.3}, "ground_state": {"method": "r²SCAN+rVV10", "program": "our DFT code", "energy_above_hull_meV_per_atom": 11, "magnetic_order_without_4f_moments": "ferrimagnetic", "kind_of_order_is_decided_in_this_method": false}, "notes_on_the_results": {"notes": ["With 2% less and more volume (steps of 0.02 in ln V), and the shape and atoms relaxed, in the same magnetic order, the pressure changes by +1.35 and −1.26 GPa, which is a bulk modulus of 65.3 GPa. Each 1% of volume changes a by 0.27% and c by 0.46%.", "The remaining notes are on the crystal's structure and ground state.", "The magnetic order is undecided, since the lowest states are too close to rank with confidence.", "Its lanthanide's own metal may have a lower magnetic order or stacking than we have counted, which could raise the energy above the hull slightly."]}, "run_times": {"this_property": ["Our DFT code, r²SCAN+rVV10 relaxation in a fixed cell, 6 runs (9 atoms, 432 k-points, spin-polarised): from 58 s (2 steps) to 2.4 min (3 steps) on 16 vCPUs (AMD EPYC), summing to 10 min.", "Our DFT code, r²SCAN+rVV10 relaxation in a fixed cell (9 atoms, 432 k-points, spin-polarised, 3 steps): 1.9 min on 16 vCPUs (AMD EPYC).", "Together these used 3.2 vCPU-hours."]}}